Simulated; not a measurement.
{"formula": "Ba2Cr2OSe2F2", "space_group": "I4/mmm", "property": "magnetocrystalline anisotropy and orbital moments", "method": {"name": "r²SCAN with spin–orbit coupling, by second variation with a local stand-in for r²SCAN's exchange–correlation kernel in the spins' response", "program": "dft", "known_error": "On 20 ferromagnetic metals in our tests, given their measured structures and orders, it had the measured easy direction for 15 and the anisotropy constant within a factor of two for 10, but another order can reverse its sign."}, "notes": ["These values belong to the calculated collinear order, which may well not be the real one, and another order would have others.", "The finest k-mesh has 1,944 points, with 103 empty bands and a smearing of 0.1 eV.", "In the calculated order, spins are opposed in all of the Cr–Cr pairs at 2.95 Å and in none at 4.17 Å. The real crystal's pattern can be another.", "The remaining notes are on the crystal's structure and ground state.", "Without a U, r²SCAN can turn an insulating oxide or halide with moments into a metal.", "r²SCAN can give a metal moments that are too large, or that the real one lacks, and can choose the wrong order.", "r²SCAN puts the magnetic metals Cr, Fe and Co too low in energy beside many of their compounds, so this crystal's energy above the hull may be too high."], "structure": {"cell": {"a": 4.17, "c": 20.024}, "sites": [["Ba", "4e", 0, 0, 0.1705], ["Cr", "4c", 0, 0.5, 0], ["O", "2a", 0, 0, 0], ["Se", "4e", 0, 0, 0.4099], ["F", "4d", 0, 0.5, 0.25]], "relaxed_in": "r²SCAN", "starting_structure": "a calculated one from the Open Quantum Materials Database"}, "values": {"anisotropy_constant_MJ_per_m3": null}, "ground_state": {"method": "r²SCAN", "program": "dft", "energy_above_hull_meV_per_atom": 52, "magnetic_order": "antiferromagnetic"}, "notes_on_the_results": {"notes": ["None of the figures below is given as a value, since it is an oxide or a halide that comes out as a metal, which is often false and then spoils the anisotropy.", "Spin–orbit coupling is added to the collinear state by second variation. In r²SCAN the spin moments within atomic spheres are Cr ±3.03 μB.", "The spins come out lying in the plane at right angles to c. Along c they cost 0.0237 meV per magnetic atom more, so K = −0.044 MJ/m³, to within about 0.062 from the k-points and their smearing.", "Orbital moments within atomic spheres, in second variation, with the spins along c and then along a, and positive where parallel to the atom's spin: Cr −0.017 and −0.010 μB."]}, "run_times": {"this_property": ["r²SCAN single point with force-theorem magnetic anisotropy, 2 runs (9 atoms, 243 k-points, spin-polarised): 28 s and 86 s (1,944-point k-mesh for the non-self-consistent bands) on 16 vCPUs (AMD EPYC).", "pymatgen, Ewald sums of magnetic dipoles: 1 s on 4 vCPUs (Intel Xeon).", "Together these used 30 vCPU-minutes."]}}